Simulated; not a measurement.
{"formula": "KNaCuBr4", "space_group": "P-1", "property": "band gap", "method": {"name": "HSE06, without phonons or spin–orbit coupling", "program": "dft", "known_error": "In our tests on 44 magnetic insulators of 3d metals, HSE06 missed the measured gap, mostly an edge of absorption, by 0.7 eV on average, and was usually too wide."}, "notes": ["Whether the gap is direct is judged in the zone of the magnetic cell, which is twice as large as the crystal's primitive cell and folds its bands.", "The remaining notes are on the crystal's structure and ground state.", "r²SCAN+rVV10 can choose the wrong magnetic order, or give one to a crystal that really has none."], "structure": {"cell": {"a": 6.766, "b": 7.075, "c": 8.731, "alpha": 107.17, "beta": 90.04, "gamma": 91.7}, "sites": [["K", "2i", 0.2486, 0.2436, 0.4392], ["Na", "2i", 0.2257, 0.2443, 0.9331], ["Cu", "2i", 0.2579, 0.7223, 0.821], ["Br", "2i", 0.0057, 0.5124, 0.2337], ["Br", "2i", 0.2437, 0.9364, 0.0897], ["Br", "2i", 0.2537, 0.9124, 0.6302], ["Br", "2i", 0.4953, 0.5132, 0.2292]], "relaxed_in": "r²SCAN+rVV10", "starting_structure": "a calculated one from the Alexandria database"}, "values": {"band_gap_eV": 1.81, "gap_type": "indirect", "least_direct_gap_eV": 1.86, "sizes_of_the_largest_moments_within_atomic_spheres_μB": {"Cu": 0.56, "Br": 0.11}}, "ground_state": {"method": "r²SCAN+rVV10", "program": "dft", "energy_above_hull_meV_per_atom": 57, "band_gap_eV": 0.39, "magnetic_order": "antiferromagnetic"}, "notes_on_the_results": {"notes": ["The remaining notes are on the crystal's structure and ground state.", "The crystal's relaxation began in space group P2_1/m with 14 atoms in the primitive cell, and didn't keep that symmetry."]}, "run_times": {"this_property": ["HSE06 single point with band energies (28 atoms, 12 k-points, bands at 10 k-points, spin-polarised): 2.0 min on 32 vCPUs (Intel Xeon)."]}}